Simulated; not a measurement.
{"fragment": "Ru(EtCp)(dmpd)", "formula": "RuC14H20", "covered_by": "NH*, 12 in the cell, or 7.5 a nm²", "abbreviations": {"dmpd": "2,4-dimethylpentadienyl, C7H11", "EtCp": "ethylcyclopentadienyl, C7H9"}, "face": "Ru(0001)", "about": "Part of a network of reactions for the thermal atomic layer deposition of Ru on itself. The slab was cut from the crystal at rev-vdW-DF2's lattice (a = 2.711, c = 4.276 Å), and is 6.4 Å thick, with its lowest 50% of atoms held. In rev-vdW-DF2's tests of this slab with Cl, CO and an adatom, a finer k-mesh than the energies' moved an energy of adsorption by up to 0.01 eV (0.5%), a wider cell (where the site was the same) by 0.01 eV (0.6%), and more held layers by 0.07 eV (3.3%), where the percentages are of those energies' mean size.", "method": "Plane-wave PAW DFT in our DFT code. rev-vdW-DF2 made the structures and vibrations, from starts that learned potentials proposed, and r²SCAN+rVV10, optB88-vdW and RPBE are single points on those structures. optB88-vdW is close kin to rev-vdW-DF2, so their agreement shows little. RPBE has no dispersion, so it binds large fragments too weakly, to the slab and to each other. A star marks what is adsorbed. Energies are electronic, with no zero-point energy unless they say so. PET-MAD ran with D3 dispersion. The slab is Ru100, with its lowest 50 atoms held, in a cell of 1.59 nm² by 30 Å, with a dipole correction. Its k-mesh is 2×2 shifted for structures and 3×3 shifted for energies, which are extrapolated from a Gaussian smearing of 0.2 eV. Each energy had a search for lower electronic states. rev-vdW-DF2's also tested for a magnet, and the other methods have spin only where it found one. In a bond or a structure the slab's atoms are marked (s) and the layer's (l), and z is from the slab's highest atom under the layer alone. Atoms count as bonded within 1.22 times the sum of their covalent radii plus 0.1 Å, and hollows of different stacking aren't told apart. Wavenumbers are with the slab held still, so by the reduced mass the stretch of a bond to one of its atoms is too low, by up to about half where that atom is much the lighter. The layer is held still too, so the stretch of a heavy atom's bond to one of its light atoms can be several times too low. The layer's copies are spectators, and whatever the equation names is added to them. Every structure has that same count, which stay whole on the slab but are arranged anew, and its energy is taken against the layer alone, as its own search arranged it, which needn't be the lowest way. What is added can squeeze the spectators into the rest of a small cell, which can cost more than on a wide face at this coverage. Only a metal atom that is added, bare or in a complex, may bond to spectators, and not if one of its ligands is their like. Any other bond to one counts as another species, and so as another step. Whether such a layer would form, or last at a process's temperature, isn't tested here.", "the_layer_alone_in_rev-vdW-DF2": {"copies_by_their_bonds": {"N to 3 Ru": 12}}, "known_errors": ["Against 9 binding energies of H, O and small molecules on Ru, Rh and Ir, derived from measurements, the mean absolute error was 0.33 eV (29% of the mean size) in rev-vdW-DF2, 0.49 (43%) in r²SCAN+rVV10, 0.33 (29%) in optB88-vdW and 0.29 (25%) in RPBE. In rev-vdW-DF2, all of them were too strong. RPBE's error is mostly that of NH₃ and two alkanes, which it binds too weakly or not at all. In rev-vdW-DF2, 7 differences between them of over 0.2 eV (0.61 on average) were 25% off, and 100% had the right sign. So rev-vdW-DF2 missed our pass mark (0.2 eV and 25%, with differences under 50% off and 85% right in sign). Trends between faces are barely tested. No measured case had a halogen, a precursor or a large ligand, or was on Mo or a compound.", "In all 26 whole reactions that were checked against tabulated enthalpies (of metal halides, carbonyls and RuO₄), all four methods put the way from the gaseous precursor to the film too far uphill, by a mean 1.6 to 1.9 eV a molecule (47% to 57% of the mean size). Their spread doesn't show this error, and how it's shared among the steps is unknown.", "That check is of clean faces. Among spectators only two values were checked, water's binding among O on Ru and CO's barrier to burning among O on Rh (with 0.44 of a layer, against the measured 0.5), and the mean absolute error was 0.18 eV (20% of the mean size) in rev-vdW-DF2, 0.33 (37%) in r²SCAN+rVV10, 0.18 (21%) in optB88-vdW and 0.27 (30%) in RPBE. These are too few for a pass.", "A lower arrangement may exist. A fragment that is no step's reactant has seldom had such a start.", "Of 161 random states and tops on covered faces, a search twice as long from another seed found one lower by over 0.1 eV for 29 (18%), by 1.12 eV at most, and only a higher one for 25. It found one for 1 of the 2 that had none.", "In 14 random cases with no spin in the narrower cells, VASP's r²SCAN+rVV10 gave the saddles' heights over their two ends within 0.008 eV of this program's on average (1.0% of their mean size), and 0.04 eV at worst."], "search": "The learned potential PET-MAD relaxed 56 starts, and then 64 changes to the lowest. The starts brought the free molecule down onto the layer or into a hole in it, or took its poses from the clean face, so a lower form may lie behind a barrier. Another learned potential relaxed the lowest again. DFT relaxed 5 of the proposed structures.", "reaction": "Ru(EtCp)(dmpd)(g) → Ru(EtCp)(dmpd)*", "its_energy_eV": {"covered": {"rev-vdW-DF2": -0.84, "r²SCAN+rVV10": -1.12, "optB88-vdW": -1.07, "RPBE": 0.6, "range": "1.72 eV, 190% of their mean size (0.28 eV without RPBE)", "signs": "differ, but only by RPBE's"}, "clean": {"rev-vdW-DF2": -1.49, "r²SCAN+rVV10": -1.93, "optB88-vdW": -1.49, "RPBE": 0.62}}, "rise_from_the_clean_face_eV": {"rev-vdW-DF2": 0.66, "r²SCAN+rVV10": 0.82, "optB88-vdW": 0.42, "RPBE": -0.02, "range": "0.84 eV, 175% of their mean size (0.40 eV without RPBE)", "signs": "too near zero to tell"}, "in_rev-vdW-DF2": {"bonded": "no bond to the slab", "bonded_on_the_clean_face": "C to 1 Ru (×2)", "bonds_to_the_slab_Å": "none, and the nearest contact is 2.76 Å", "own_bonds_Å": {"Ru1–C2": 2.17, "Ru1–C5": 2.16, "C2–C5": 1.43, "C5–C6": 1.51, "Ru1–C10": 2.19, "C5–C10": 1.43, "Ru1–C12": 2.17, "C10–C12": 1.43, "Ru1–C13": 2.17, "C12–C13": 1.43, "C12–C16": 1.51, "C20–C24": 1.53, "Ru1–C27": 2.25, "C24–C27": 1.5, "Ru1–C28": 2.18, "C27–C28": 1.44, "Ru1–C30": 2.18, "C28–C30": 1.45, "Ru1–C32": 2.21, "C30–C32": 1.43, "Ru1–C34": 2.26, "C27–C34": 1.43, "C32–C34": 1.43}, "bader_charge_e": -0.08, "bader_charges_e": {"Ru1": 0.67, "C2": -0.12, "C5": -0.07, "C6": 0.03, "C10": -0.11, "C12": -0.07, "C13": -0.12, "C16": 0.04, "C20": 0.03, "C24": 0.06, "C27": -0.07, "C28": -0.13, "C30": -0.14, "C32": -0.1, "C34": -0.13}, "work_function_eV": {"the_layer_alone": 3.21, "with_it": 3.45}, "wavenumbers_cm-1": "25 26 40 41 44 47 58 105 118 130 153 180 187 208 212 221 235 265 295 331 366 377 388 413 425 434 437 447 523 543 576 586 603 636 756 764 781 798 805 815 826 851 855 872 891 897 904 944 966 967 981 996 998 1016 1020 1028 1038 1045 1049 1050 1174 1185 1212 1241 1264 1295 1340 1344 1348 1352 1355 1358 1367 1382 1404 1418 1421 1429 1431 1433 1442 1449 1456 1470 1478 2800 2903 2916 2929 2937 2969 2973 2985 2994 3001 3003 3008 3015 3033 3064 3086 3097 3108 3114 3130", "to_the_nearest_spectators_Å": ["H8–H(l) 2.29", "H22–H(l) 2.38", "H8–H(l) 2.40"], "structure_Å": "Ru1 0.00 0.00 5.31; C2 1.88 -0.89 5.93; H3 2.23 -0.52 6.89; H4 2.68 -0.98 5.19; C5 0.87 -1.91 5.84; C6 1.03 -3.08 4.90; H7 1.48 -3.94 5.43; H8 1.70 -2.82 4.07; H9 0.06 -3.41 4.48; C10 -0.38 -1.78 6.54; H11 -1.12 -2.56 6.34; C12 -0.86 -0.60 7.20; C13 0.00 0.53 7.41; H14 0.98 0.42 7.87; H15 -0.51 1.45 7.70; C16 -2.32 -0.54 7.55; H17 -2.48 -0.86 8.59; H18 -2.94 -1.17 6.90; H19 -2.69 0.50 7.48; C20 -2.91 -1.75 3.57; H21 -2.49 -2.14 4.51; H22 -3.94 -2.14 3.44; H23 -2.32 -2.14 2.72; C24 -2.91 -0.22 3.57; H25 -3.33 0.13 2.60; H26 -3.58 0.16 4.36; C27 -1.56 0.40 3.73; C28 -1.25 1.59 4.47; H29 -1.95 2.17 5.06; C30 0.15 1.91 4.26; H31 0.68 2.77 4.67; C32 0.69 0.89 3.41; H33 1.72 0.83 3.05; C34 -0.35 -0.02 3.08; H35 -0.25 -0.90 2.44; H(l) 2.15 -1.55 2.21; H(l) -4.66 -4.05 2.22; H(l) 0.69 -3.96 2.22"}, "notes": ["Ru(EtCp)(dmpd)* is bound differently on the clean face (C to 1 Ru (×2)), so the two faces' values are of unlike states."], "run_times": ["a search for a fragment's layers with the learned potential PET-MAD (162 atoms): 2,599 s on 16 vCPUs (AMD EPYC).", "anneals by molecular dynamics, and relaxations with a learned potential, and not DFT (124 atoms): 93 s on one shared H100.", "relaxations with a learned potential, and not DFT, 2 runs (124 to 159 atoms): 1 to 3 s each on one shared H100.", "rev-vdW-DF2 relaxation of a slab in our DFT code, 9 runs (124 to 159 atoms): 105 to 2,986 s each on 16 vCPUs (AMD EPYC, Intel Xeon).", "rev-vdW-DF2 single point on a slab in our DFT code, with a search for lower electronic states, 2 runs (124 atoms): 82 to 604 s each on 16 vCPUs (AMD EPYC).", "a search for a fragment's poses with the learned potential PET-MAD (135 atoms): 786 s on 16 vCPUs (AMD EPYC).", "a search for a fragment's poses among spectators with the learned potential PET-MAD (159 atoms): 712 s on 16 vCPUs (AMD EPYC).", "a run of our DFT code that needed more memory, 2 runs (124 to 159 atoms): 309 to 522 s each on 16 vCPUs (AMD EPYC).", "rev-vdW-DF2 single point on a slab in our DFT code, with a search for lower electronic states, 2 runs (124 to 159 atoms): 609 to 1,912 s each on 32 vCPUs (AMD EPYC, Intel Xeon).", "r²SCAN+rVV10 single point on a slab in our DFT code, with a search for lower electronic states, 2 runs (124 to 159 atoms): 608 to 686 s each on 16 vCPUs (AMD EPYC).", "optB88-vdW single point on a slab in our DFT code, with a search for lower electronic states, 2 runs (124 to 159 atoms): 186 to 225 s each on 16 vCPUs (AMD EPYC).", "RPBE single point on a slab in our DFT code, with a search for lower electronic states, 2 runs (124 to 159 atoms): 165 to 195 s each on 16 vCPUs (AMD EPYC).", "rev-vdW-DF2 force constants of an adsorbate by finite differences in our DFT code, 6 runs (159 atoms): 1,610 to 6,139 s each on 16 vCPUs (AMD EPYC, Intel Xeon)."]}